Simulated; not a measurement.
{"material": "amorphous SiO₂/largely crystalline HfO₂ with an oxide layer of 50% Ag and 50% Tl", "family": "dipole layers between amorphous silica and largely crystalline hafnia", "design": {"dopant": "Ag", "codopant": "Tl", "share": 50}, "added_cations_1e14_per_cm2": {"Ag": 3.63, "Tl": 3.63}, "method": "Learned potentials made this structure. NEP89 quenched the two films, and PET-MAD relaxed them, and then, with every mass set to 25 u, melted the middle of the stack at 5000 K, held it at 3200 K for 4.5 ps, cooled it to 1400 K in 9 ps and then to 100 K, and relaxed it. r²SCAN at 500 eV (PAW, Γ point, dipole correction) then relaxed it for up to 12 steps, towards 0.12 eV/Å. Atoms tagged 0 stayed where the potentials put them, and those tagged 2 moved as one body. The undoped stacks' and crystalline oxides' values were calculated beforehand in the DFT code, with the same PAW files. A threshold shift is the vacuum step of a blank, which is the same stack with a layer of HfO₂, less this stack's.", "check_against_measurements": "This method missed its check: for six elements, differences between mean shifts were 0.32 V off, where 0.25 was allowed and predicting no change gives 0.44. That supports a large change's direction, and not its size. The other quantities are unchecked. No measured shift was compared for Ag. No measured shift was compared for Tl.", "limits": "There is no silicon channel, gate metal or fixed charge, and the layer was put at the interface by hand. The potentials have no explicit long-range electrostatics. PET-MAD's energies favour large dipoles more than r²SCAN's do, so it probably exaggerates differences between layers. The slab's free faces can set its gap. The melt's height is fixed by an assumed volume for each oxide, which the added thickness mostly repeats.", "note": "This is one small glass. Its step scatters from glass to glass by 0.6 to 1.2 V, depending on the layer, so only the mean of many is a prediction. A state's shares are as the DFT code divides it among the atoms, and another division would give other shares.", "zero_of_the_shifts": "The blank only adds HfO₂ to HfO₂, which should shift nothing, yet its vacuum step lies 0.26 ± 0.05 V from that of the stack with no layer, for an unknown cause. So the zero of these shifts is unsure by about that much, and those from the blank were mostly more negative than the measured ones.", "threshold_shift_of_all_cells_V": {"mean": -0.949, "standard_error": 0.081, "cells": 123, "mean_from_the_stack_with_no_layer": -0.672}, "r2SCAN": {"vacuum_step_hafnia_less_silica_eV": -0.2, "slab_gap_eV": 2.634, "highest_filled_state_shares": {"Si": 0.01, "O": 0.47, "Hf": 0.03, "Tl": 0.1, "Ag": 0.4}, "lowest_empty_state_shares": {"Si": 0.08, "O": 0.44, "Hf": 0.01, "Tl": 0.08, "Ag": 0.4}, "threshold_shift_V": -1.641, "largest_force_left_eV_per_angstrom": 0.067, "dopants": {"Ag": {"effective_coordination_number": 3.62, "oxygen_bond_angstrom": 2.407, "share_of_its_oxygens_on_Si": 0.87, "share_of_its_oxygens_on_Hf": 0.13}, "Tl": {"effective_coordination_number": 3.47, "oxygen_bond_angstrom": 2.613, "share_of_its_oxygens_on_Si": 0.5, "share_of_its_oxygens_on_Hf": 0.64}}, "Si_O_Si_bridges": 44, "oxygens_on_one_Si": 8, "O_O_bonds": 0}, "structure_from_the_learned_potentials": {"cell_angstrom": [10.5, 10.5, 29.0], "elements": "Si O O O O Si Si O O O Si O Si O O Si Si O Si Si O O O O O O O Si O O Si O O O O O O O Si O Si Si O O Si O Si O O O O Si O O O O Si O O O Si O O Si O O Si O O Si Si Si O O O O Hf O O Hf Hf O O O O O Hf O O O O O Hf O O O Hf O O O O O O Hf O O Hf Hf Hf O O O O O Hf O O Hf Hf Hf O O Hf O O Hf O O O O Hf Hf O O Hf O Hf O Hf Hf O Hf Hf O Tl Ag O O Tl Tl Ag Tl O Ag O Ag", "tags": "111110100100100011010101010011010011110010011010100100100001111001011011112111211211121112121122212211112122121221111112222221212122112222122222111111111111", "positions_angstrom": [[0.741, 3.012, 14.712], [7.576, 8.256, 11.651], [2.665, 8.452, 11.18], [8.872, 6.992, 13.635], [8.473, 3.872, 12.835], [1.683, 9.349, 6.056], [9.963, 5.905, 9.716], [3.358, 4.165, 8.652], [4.925, 0.256, 5.814], [9.511, 6.447, 11.165], [9.61, 0.079, 6.241], [5.833, 0.377, 8.281], [3.61, 1.825, 11.56], [0.012, 7.313, 8.933], [5.95, 8.423, 5.485], [5.747, 9.278, 8.551], [8.549, 3.038, 9.91], [3.082, 3.279, 12.157], [7.364, 8.308, 6.329], [6.077, 0.955, 13.07], [2.105, 6.207, 7.9], [1.216, 4.304, 13.701], [8.967, 1.576, 6.063], [8.998, 5.408, 17.805], [4.511, 8.769, 7.605], [5.602, 9.053, 10.136], [7.072, 8.589, 7.912], [4.584, 9.181, 6.011], [7.673, 1.319, 12.94], [2.687, 0.554, 11.98], [1.116, 0.447, 8.362], [5.154, 1.556, 11.884], [8.209, 4.13, 6.753], [3.106, 8.949, 5.333], [7.07, 5.835, 11.88], [2.778, 6.029, 12.476], [7.158, 3.569, 10.603], [5.945, 9.852, 12.805], [8.014, 2.541, 6.985], [8.266, 6.064, 8.653], [8.298, 6.88, 12.154], [0.682, 6.831, 7.528], [0.907, 7.991, 6.45], [0.592, 9.433, 12.389], [6.023, 8.707, 11.677], [1.533, 2.036, 8.346], [8.932, 2.321, 12.706], [8.243, 2.182, 8.557], [1.257, 5.367, 10.075], [2.145, 10.183, 7.368], [6.48, 2.259, 6.577], [1.732, 9.831, 11.364], [10.131, 0.107, 7.798], [10.202, 5.732, 6.872], [5.875, 3.799, 13.067], [7.892, 6.78, 6.16], [8.597, 5.654, 7.103], [3.987, 2.076, 7.386], [8.492, 9.428, 5.921], [9.616, 4.244, 9.644], [2.769, 4.524, 13.235], [3.822, 6.307, 10.076], [9.309, 2.123, 11.088], [5.31, 1.259, 7.018], [0.48, 10.253, 5.362], [3.546, 1.939, 9.963], [3.064, 2.584, 8.585], [1.275, 10.372, 9.878], [4.95, 7.558, 12.116], [2.675, 5.5, 9.22], [3.517, 7.126, 11.5], [7.039, 4.24, 12.124], [0.044, 3.646, 16.034], [0.513, 2.286, 18.862], [1.962, 9.184, 21.853], [3.46, 2.38, 19.429], [5.302, 3.348, 15.053], [3.71, 7.792, 19.929], [8.96, 9.184, 21.851], [3.76, 9.097, 18.404], [1.998, 6.556, 19.404], [3.712, 8.858, 23.666], [5.522, 1.405, 14.502], [2.615, 7.57, 17.679], [0.191, 0.035, 20.052], [1.957, 1.212, 21.651], [0.043, 4.07, 18.08], [0.311, 7.664, 19.295], [3.791, 5.27, 20.012], [5.461, 3.933, 21.852], [1.983, 2.072, 14.904], [8.962, 3.936, 21.855], [5.486, 6.7, 19.575], [5.503, 8.045, 17.966], [3.71, 1.165, 23.606], [0.21, 6.418, 23.616], [3.712, 10.297, 22.135], [6.887, 4.058, 16.014], [7.211, 6.416, 23.611], [1.962, 3.936, 21.85], [5.887, 3.01, 18.84], [7.198, 0.313, 19.987], [3.719, 10.434, 20.058], [5.305, 1.289, 19.558], [0.214, 3.606, 23.665], [8.472, 7.921, 17.791], [5.46, 7.712, 23.242], [0.21, 10.299, 22.136], [7.204, 4.302, 18.028], [7.21, 3.606, 23.667], [8.654, 2.998, 18.603], [0.21, 8.86, 23.665], [8.958, 1.212, 21.655], [0.145, 5.193, 19.913], [3.876, 3.991, 18.314], [5.363, 5.415, 17.932], [5.402, 0.016, 18.043], [9.125, 1.207, 19.41], [8.984, 6.785, 19.417], [8.96, 7.712, 23.242], [8.962, 6.464, 21.657], [3.712, 6.416, 23.614], [5.46, 2.461, 23.241], [5.458, 1.211, 21.655], [0.21, 1.166, 23.608], [1.913, 1.016, 19.498], [7.209, 8.858, 23.666], [2.268, 10.416, 17.906], [5.458, 6.459, 21.658], [7.198, 7.968, 19.964], [8.961, 2.461, 23.241], [1.96, 7.713, 23.245], [4.174, 3.057, 16.616], [7.219, 5.378, 19.868], [0.211, 5.051, 22.142], [5.462, 9.183, 21.849], [3.712, 5.05, 22.14], [7.212, 1.165, 23.612], [7.171, 9.277, 18.42], [7.211, 5.048, 22.14], [1.96, 6.464, 21.66], [1.961, 2.461, 23.237], [7.212, 10.299, 22.138], [3.711, 3.607, 23.665], [3.052, 0.153, 15.317], [0.926, 3.258, 11.079], [1.994, 4.852, 18.07], [10.133, 2.144, 13.745], [9.336, 9.6, 14.117], [0.197, 8.857, 17.088], [8.58, 5.466, 15.243], [4.351, 6.923, 15.816], [8.682, 0.09, 17.904], [0.671, 7.186, 13.021], [3.804, 4.611, 14.426], [6.196, 6.116, 9.473]]}, "structure_after_r2SCAN": {"cell_angstrom": [10.5, 10.5, 29.0], "elements": "Si O O O O Si Si O O O Si O Si O O Si Si O Si Si O O O O O O O Si O O Si O O O O O O O Si O Si Si O O Si O Si O O O O Si O O O O Si O O O Si O O Si O O Si O O Si Si Si O O O O Hf O O Hf Hf O O O O O Hf O O O O O Hf O O O Hf O O O O O O Hf O O Hf Hf Hf O O O O O Hf O O Hf Hf Hf O O Hf O O Hf O O O O Hf Hf O O Hf O Hf O Hf Hf O Hf Hf O Tl Ag O O Tl Tl Ag Tl O Ag O Ag", "tags": "111110100100100011010101010011010011110010011010100100100001111001011011112111211211121112121122212211112122121221111112222221212122112222122222111111111111", "positions_angstrom": [[0.866, 2.776, 14.53], [7.596, 8.154, 11.523], [2.65, 8.392, 11.191], [8.896, 7.082, 13.64], [8.512, 3.738, 12.834], [1.683, 9.349, 6.056], [10.036, 5.897, 9.75], [3.358, 4.165, 8.652], [4.925, 0.256, 5.814], [9.571, 6.389, 11.207], [9.61, 0.079, 6.241], [5.833, 0.377, 8.281], [3.666, 1.755, 11.52], [0.012, 7.313, 8.933], [5.95, 8.423, 5.485], [5.747, 9.278, 8.551], [8.603, 3.06, 9.872], [3.189, 3.232, 12.096], [7.364, 8.308, 6.329], [6.159, 0.828, 12.954], [2.105, 6.207, 7.9], [1.275, 4.15, 13.607], [8.967, 1.576, 6.063], [9.101, 5.016, 17.592], [4.511, 8.769, 7.605], [5.581, 9.018, 10.119], [7.072, 8.589, 7.912], [4.584, 9.181, 6.011], [7.748, 1.177, 12.764], [2.737, 0.492, 11.929], [1.116, 0.447, 8.362], [5.212, 1.425, 11.786], [8.209, 4.13, 6.753], [3.106, 8.949, 5.333], [7.137, 5.777, 12.001], [2.813, 5.962, 12.478], [7.228, 3.6, 10.576], [6.006, 9.727, 12.766], [8.014, 2.541, 6.985], [8.266, 6.064, 8.653], [8.349, 6.856, 12.165], [0.682, 6.831, 7.528], [0.907, 7.991, 6.45], [0.583, 9.444, 12.376], [6.053, 8.608, 11.623], [1.533, 2.036, 8.346], [8.988, 2.211, 12.605], [8.243, 2.182, 8.557], [1.272, 5.382, 10.087], [2.145, 10.183, 7.368], [6.48, 2.259, 6.577], [1.739, 9.796, 11.354], [10.131, 0.107, 7.798], [10.202, 5.732, 6.872], [5.878, 3.677, 12.963], [7.892, 6.78, 6.16], [8.597, 5.654, 7.103], [3.987, 2.076, 7.386], [8.492, 9.428, 5.921], [9.672, 4.25, 9.58], [2.833, 4.44, 13.198], [3.832, 6.286, 10.064], [9.383, 2.113, 10.992], [5.31, 1.259, 7.018], [0.48, 10.253, 5.362], [3.566, 1.903, 9.929], [3.064, 2.584, 8.585], [1.287, 10.339, 9.862], [4.971, 7.477, 12.08], [2.675, 5.5, 9.22], [3.516, 7.074, 11.498], [7.102, 4.176, 12.135], [0.201, 3.264, 15.907], [0.615, 1.857, 18.629], [2.063, 8.774, 21.614], [3.559, 1.952, 19.19], [5.368, 3.18, 14.938], [3.806, 7.39, 19.685], [9.062, 8.774, 21.613], [3.866, 8.691, 18.165], [2.109, 6.136, 19.181], [3.813, 8.448, 23.427], [5.655, 1.255, 14.4], [2.731, 7.155, 17.428], [0.289, -0.387, 19.813], [2.059, 0.802, 21.413], [0.144, 3.654, 17.899], [0.422, 7.26, 19.011], [3.894, 4.872, 19.788], [5.562, 3.523, 21.613], [2.139, 1.858, 14.564], [9.063, 3.526, 21.616], [5.59, 6.293, 19.346], [5.62, 7.642, 17.749], [3.812, 0.756, 23.367], [0.311, 6.008, 23.377], [3.814, 9.887, 21.896], [6.98, 3.78, 15.839], [7.312, 6.006, 23.372], [2.063, 3.526, 21.611], [5.974, 2.599, 18.611], [7.303, -0.104, 19.736], [3.821, 10.013, 19.808], [5.402, 0.877, 19.326], [0.315, 3.196, 23.426], [8.561, 7.495, 17.518], [5.562, 7.302, 23.003], [0.311, 9.889, 21.897], [7.306, 3.888, 17.829], [7.311, 3.197, 23.428], [8.765, 2.597, 18.397], [0.311, 8.45, 23.426], [9.06, 0.803, 21.416], [0.232, 4.811, 19.697], [3.967, 3.583, 18.111], [5.449, 5.015, 17.717], [5.497, -0.383, 17.793], [9.234, 0.787, 19.171], [9.092, 6.395, 19.207], [9.062, 7.303, 23.003], [9.063, 6.054, 21.419], [3.814, 6.006, 23.375], [5.562, 2.051, 23.002], [5.56, 0.802, 21.416], [0.312, 0.756, 23.369], [2.005, 0.59, 19.27], [7.31, 8.448, 23.427], [2.338, 9.975, 17.668], [5.56, 6.05, 21.419], [7.332, 7.579, 19.718], [9.062, 2.051, 23.002], [2.061, 7.304, 23.006], [4.201, 2.65, 16.406], [7.324, 4.984, 19.636], [0.313, 4.641, 21.904], [5.563, 8.773, 21.61], [3.813, 4.64, 21.901], [7.313, 0.755, 23.373], [7.284, 8.886, 18.17], [7.313, 4.638, 21.901], [2.061, 6.054, 21.422], [2.062, 2.051, 22.998], [7.314, 9.889, 21.899], [3.812, 3.197, 23.426], [3.25, 0.005, 15.174], [0.978, 3.25, 11.109], [2.092, 4.445, 17.894], [10.221, 1.961, 13.581], [9.343, 9.705, 14.28], [0.488, 8.277, 16.779], [8.71, 5.999, 15.552], [4.6, 6.743, 15.528], [8.789, -0.306, 17.643], [0.733, 7.348, 13.297], [3.845, 4.514, 14.415], [6.23, 6.03, 9.509]]}, "run_times": ["melt and quench of 2 cells with the learned potential PET-MAD, 64 runs (156 atoms): 1,989 to 6,281 s each on 4 vCPUs (AMD EPYC, Intel Xeon).", "r²SCAN relaxation, 124 runs (156 atoms): 122 to 889 s each on 16 vCPUs (AMD EPYC, Intel Xeon).", "HSE06 single point, 4 runs (156 atoms): 450 to 810 s each on 16 vCPUs (AMD EPYC, Intel Xeon)."]}